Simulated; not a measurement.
{"formula": "NaIO4", "space_group": "I4_1/a", "property": "relaxed structure and ground state", "method": {"name": "B3LYP", "program": "dft", "in_general": "The crystal is relaxed with density functional theory in a plane-wave PAW code, using B3LYP, a hybrid functional that was fitted to molecules, with a fifth of exact exchange, with spin. DFT starts from a learned potential's guess (PET-MAD or PET-OMat) where that lies near the starting structure, and from the starting structure too where the guess goes far. A few collinear magnetic orders are tried wherever a moment survives, and the relaxation keeps the starting symmetry unless such an order lowers it. All this is at 0 K, for perfectly ordered crystals, without zero-point energy, spin–orbit coupling, a Hubbard U or long-range dispersion forces. Here r²SCAN relaxes each crystal first and searches its magnetic orders. B3LYP then relaxes it again on a coarser k-mesh, and its energy is corrected to the usual mesh by the change that r²SCAN shows between the two. In HSE06, where we tested it, that leaves an error of about 2 meV per atom in an insulator, and up to 20 in a metal. Where both functionals give a crystal no moments and a gap of over 0.15 eV, and r²SCAN shows that the coarser mesh displaces its structure, that is corrected in the same way."}, "structure": {"origin_choice": 2, "cell": {"a": 5.416, "c": 12.226}, "sites": [["Na", "4a", 0, 0.25, 0.125], ["I", "4b", 0, 0.25, 0.625], ["O", "16f", 0.1477, 0.0168, 0.7043]], "relaxed_in": "B3LYP", "starting_structure": "a measured one from the Crystallography Open Database", "before_relaxation": {"space_group": "I4_1/a", "origin_choice": 2, "cell": {"a": 5.337, "c": 11.947}, "sites": [["Na", "4a", 0, 0.25, 0.125], ["I", "4b", 0, 0.25, 0.625], ["O", "16f", 0.1501, 0.0159, 0.7056]]}}, "values": {"volume_Å3_per_atom": 14.95, "density_g_per_cm3": 3.96, "formation_energy_eV_per_atom": -0.54, "band_gap_eV": 4.13, "least_direct_gap_eV": 4.16, "magnetic_order": "none"}, "measured": ["Measured at an unlisted temperature: a = 5.337 Å and c = 11.947 Å (Kálmán and Cruickshank, Acta Crystallographica B 26, 1782, 1970; COD 2106357). The relaxed volume is 5.4% larger. In the measured cell, the relaxed fractional coordinates put every atom within 0.03 Å of its measured place."], "notes_on_the_results": {"notes": ["Relaxed NaIO₄: space group I4_1/a, 12 atoms in the primitive cell, 14.95 Å³ per atom, 3.96 g/cm³", "Neighbours: Na has 8 O (4 at 2.58 and 4 at 2.66 Å) [NaO₈ triangular dodecahedron]. I has 4 O at 1.78 Å [IO₄ tetrahedron, angles 107 to 114°]. O has 1 I at 1.78 Å and 2 Na at 2.58 and 2.66 Å.", "Formation energy: −0.540 eV per atom, from bcc Na (space group Im-3m), solid I₂ (space group Cmce) and O₂ molecules.", "Magnetism: no moments.", "r²SCAN had relaxed the crystal to 13.94 Å³ per atom.", "Band gap (B3LYP): 4.13 eV, indirect, from a point near k = (0.12, 0.24, 0) to Γ. The least direct gap is 4.16 eV, at Γ. On this structure r²SCAN's gap is 2.69 eV, and its least direct gap is 2.72 eV. Here k is in the reciprocal axes of the conventional cell."]}, "run_times": {"this_calculation": ["r²SCAN single point, 4 runs (12 atoms): from 2 s (32 k-points) to 16 s (75 k-points, spin-polarised) on 4 vCPUs, summing to 29 s.", "r²SCAN relaxation (12 atoms, 75 k-points, 6 steps): 24 s on 4 vCPUs (Intel Xeon).", "B3LYP relaxation (12 atoms, 32 k-points, 7 steps): 3.1 min on 16 vCPUs (AMD EPYC).", "r²SCAN single point with band energies, 2 runs (12 atoms, 75 k-points): 4 s (bands at 13 k-points) and 7 s (bands at 50 k-points) on 4 vCPUs (Intel Xeon).", "B3LYP single point with band energies (12 atoms, 75 k-points, bands at 2 k-points): 28 s on 16 vCPUs (AMD EPYC).", "Together these used 61 vCPU-minutes."]}}